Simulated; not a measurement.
{"formula": "Yb2Ni3B6", "space_group": "Cmmm", "property": "magnetic moments under pressure", "method": {"name": "r²SCAN, from cells of slightly less and more volume with the shape and atoms relaxed, at 0 K", "program": "dft", "known_error": "In our tests of r²SCAN on three strongly magnetic metals, the net moment's fall with pressure was within 12% of the measured one in two of them, but three times too small in YFe₂, and in 29 crystals whose d ln m/d ln V was 1 or more, another meta-GGA found no magnetic order in half, and typically differed by a factor of two in the rest."}, "notes": ["The values leave out spin–orbit coupling.", "The remaining notes are on the crystal's structure and ground state.", "r²SCAN binds trivalent Yb too weakly, by about 0.6 eV for each Yb atom beyond its usual error, and divalent YbCl₂ by 0.4, in our tests against measurement. It also puts Yb's filled 4f levels too high, which narrows the gap of a compound of divalent Yb or closes it."], "caution": "The crystal's structure or ground state is in some doubt; see the notes after the results.", "values": {"log_moment_slope_with_log_volume": -0.39, "hydrostatic_bulk_modulus_GPa": 187}, "structure": {"cell": {"a": 7.638, "b": 8.638, "c": 3.411}, "sites": [["Yb", "4i", 0, 0.2233, 0], ["Ni", "2c", 0.5, 0, 0.5], ["Ni", "4g", 0.2763, 0, 0], ["B", "4h", 0.1136, 0, 0.5], ["B", "8q", 0.2352, 0.35, 0.5]], "relaxed_in": "r²SCAN", "starting_structure": "a measured one from the Crystallography Open Database"}, "ground_state": {"method": "r²SCAN", "program": "dft", "energy_above_hull_meV_per_atom": 15, "magnetic_order": "antiferromagnetic", "kind_of_order_is_decided_in_this_method": false}, "notes_on_the_results": {"notes": ["With 2% less and more volume (steps of 0.02 in ln V), and the shape and atoms relaxed, in the same magnetic order, the pressure changes by +3.91 and −3.58 GPa, which is a bulk modulus of 187 GPa. Each 1% of volume changes a by 0.32%, b by 0.30% and c by 0.38%.", "The integral of the spin density's size, which is 0.09 μB per atom, changes by +0.70% when squeezed and by −0.87% when stretched, so d ln m/d ln V is −0.39.", "The remaining notes are on the crystal's structure and ground state.", "The magnetic order is undecided, since the lowest states are too close to rank with confidence. DFT often gives a metal weak moments that the real one lacks, so this one's may not be real.", "Spin–orbit coupling takes the ground state's density of states at the Fermi level from 0.89 to 1.31 per eV per atom. So large a change may come from a sharp peak, and is then unreliable.", "Spin–orbit coupling takes the ground state's largest spin moment from 0.44 to 0.25 μB."]}, "run_times": {"this_property": ["r²SCAN relaxation in a fixed cell, 6 runs (22 atoms, 392 k-points, spin-polarised): from 2.7 min (2 steps) to 4.9 min (5 steps) on 16 vCPUs (AMD EPYC), summing to 20 min."]}}